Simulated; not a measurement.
{"formula": "Cu3Au2Ga", "space_group": "Cmmm", "property": "plasma frequency and Fermi velocity", "method": {"name": "r²SCAN", "program": "The DFT code and BoltzTraP2 26.3.1", "known_error": "In our tests on 28 metals, its plasma frequencies missed the measured ones by 13% in the median and were mostly too high, most of all in the magnets Fe and FeSn, at 1.7 and 2.6 times the measured."}, "notes": ["BoltzTraP2 interpolated the bands from 9856 irreducible k-points. The sums over the Fermi surface are at 300 K, without spin–orbit coupling. The plasma frequency is Drude's, unscreened. All electrons are taken to have one mean free path λ, which isn't calculated. Correlations that make electrons heavier are left out."], "structure": {"cell": {"a": 4.08, "b": 12.332, "c": 6.723}, "sites": [["Cu", "4k", 0, 0, 0.2518], ["Cu", "8n", 0, 0.3251, 0.2676], ["Au", "2b", 0.5, 0, 0], ["Au", "2c", 0.5, 0, 0.5], ["Au", "4i", 0, 0.1659, 0], ["Ga", "4j", 0, 0.1591, 0.5]], "relaxed_in": "r²SCAN", "starting_structure": "a calculated one from the Alexandria database"}, "values": {"plasma_frequency_eV": 7.59, "rms_fermi_velocity_1e5_m_per_s": 10.4, "resistivity_times_mean_free_path_1e-16_ohm_m2": 9.06, "lowest_plasma_frequency_eV": 7.39, "highest_plasma_frequency_eV": 7.82, "resistivity_times_mean_free_path_along_best_axis_1e-16_ohm_m2": 8.42, "resistivity_times_mean_free_path_along_worst_axis_1e-16_ohm_m2": 9.56}, "ground_state": {"method": "r²SCAN", "program": "dft", "energy_above_hull_meV_per_atom": 35, "magnetic_order": "none"}, "notes_on_the_results": {"notes": ["The plasma frequency is 7.82 eV along a, 7.55 along c and 7.39 along b, with a root mean square of 7.59. On their own k-mesh, these sums have 0.29 states per eV and atom at the Fermi level.", "The resistivity times λ is 8.42 × 10⁻¹⁶ Ω m² along a, 9.28 along c and 9.56 along b, with a harmonic mean of 9.06.", "The remaining notes are on the crystal's structure and ground state.", "The crystal's relaxation began in space group C2/m with 12 atoms in the primitive cell, and ended within 0.03 Å of the higher symmetry of space group Cmmm."]}, "run_times": {"this_property": ["r²SCAN single point with band energies, 28 runs (12 atoms, 300 k-points): from 15 s (bands at 320 k-points) to 50 s (bands at 736 k-points) on 16 vCPUs, summing to 13 min.", "BoltzTraP2, band interpolation and Boltzmann transport, 4 runs (12 atoms, 7 bands): from 13 s (220 irreducible k-points) to 20 s (1,400 irreducible k-points) on 4 vCPUs (Intel Xeon), summing to 63 s.", "BoltzTraP2, band interpolation and Boltzmann transport, 2 runs (12 atoms, 7 bands): 49 s (3,678 irreducible k-points) and 5.5 min (9,856 irreducible k-points) on 32 vCPUs.", "Together these used 6.9 vCPU-hours."]}}